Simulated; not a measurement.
{"formula": "In3AlSb4", "space_group": "P-43m", "property": "phonon-limited carrier mobility", "of": {"carriers": "electrons"}, "method": {"name": "An attempt at the Boltzmann equation with all phonons and electron–phonon matrix elements in PBEsol at the structure given", "program": "ABINIT 10.8.3"}, "notes": ["The remaining notes are on the crystal's structure and ground state.", "Without spin–orbit coupling, a narrow gap in r²SCAN+rVV10 of a compound of Sb, Te, Hg or Tl can be too wide as well as too narrow.", "With spin–orbit coupling a gap in r²SCAN+rVV10 is usually too narrow, so it needn't be nearer the real one than the gap without."], "caution": "Some of these results are doubtful; see the notes after them.", "values": {"drift_mobility_300K_cm2_per_V_s": null}, "structure": {"cell": {"a": 6.427}, "sites": [["In", "3c", 0, 0.5, 0.5], ["Al", "1a", 0, 0, 0], ["Sb", "4e", 0.2415, 0.2415, 0.2415]], "relaxed_in": "r²SCAN+rVV10", "starting_structure": "an ordered model of a disordered alloy, made by putting other elements into a structure from the Materials Project or the Crystallography Open Database and relaxing it with the learned potential PET-OMat"}, "ground_state": {"method": "r²SCAN+rVV10", "program": "our DFT code", "energy_above_hull_meV_per_atom": 6, "magnetic_order": "none"}, "notes_on_the_results": {"notes": ["No value is given, since we calculate the scattering in PBEsol, in which this crystal's valence and conduction bands overlap or lie under 0.1 eV apart, or else meet once spin–orbit coupling is added.", "The remaining notes are on the crystal's structure and ground state.", "Another structure of this formula, one built by analogy with a form of In₃GaSb₄, in space group I-42m, lies 5 meV per atom below the crystal."], "on_the_method": {"known_error": "It leaves out defects, dopants, polarons and two-phonon scattering, and our tests, in which ten mobilities came out 0.7 to 3.2 times those measured, had no run that failed a check, as this one did."}}, "run_times": {"this_property": ["ABINIT, PBEsol search for band valleys with its ground state (8 atoms): 2.0 min on 32 vCPUs (AMD EPYC)."]}}